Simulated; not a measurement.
{"formula": "V8CrMn2", "space_group": "C2/m", "property": "electric field gradients and quadrupole couplings", "method": {"name": "r²SCAN", "program": "dft", "known_error": "In our tests on 74 crystals, none a known magnet or with a U, 83 quadrupole couplings lay typically 10% from the measured ones, but small ones can be far off, and in four salts with nearly degenerate d orbitals Fe's Mössbauer splittings were mostly 1.6 to 3 times too large."}, "notes": ["The gradients are for atoms at rest. Vzz is the tensor's principal value of largest size. A coupling is the size of eQVzz/h, for the isotope's tabulated quadrupole moment Q (Stone, IAEA, INDC(NDS)-0833, 2021). A site's number counts its element's sites in the structure's order.", "The gradients are those of the magnetic state, whose order, uneven filling of the orbitals or slight distortion can give a site a gradient or an asymmetry that the structure's symmetry forbids. Where it makes a site's atoms differ, the largest is given. An NQR line leaves out the hyperfine field of that order, which would split it.", "The remaining notes are on the crystal's structure and ground state.", "r²SCAN puts the magnetic metals Cr, Fe and Co too low in energy beside many of their compounds, so one that has been made can seem unstable, most of all where that element is among its competing phases.", "r²SCAN can give a metal moments that are too large, or that the real one lacks, and can choose the wrong order."], "caution": "Some of these results are doubtful; see the notes after them.", "structure": {"cell": {"a": 14.989, "b": 2.952, "c": 6.655, "beta": 106.16}, "sites": [["V", "4i", 0.0914, 0, 0.4566], ["V", "4i", 0.183, 0, 0.9089], ["V", "4i", 0.3671, 0, 0.821], ["V", "4i", 0.4551, 0, 0.2668], ["Cr", "2a", 0, 0, 0], ["Mn", "4i", 0.2724, 0, 0.3636]], "relaxed_in": "r²SCAN", "starting_structure": "a calculated one from the Alexandria database"}, "values": {"sites": {"V1": {"Vzz_1e21_V_per_m2": 0.95, "asymmetry": 0.26, "Vzz_axis": "at 61° to its shortest bond (to Mn)", "isotope": "51V", "quadrupole_coupling_size_MHz": 1.19, "highest_NQR_line_MHz": 0.254}, "V2": {"Vzz_1e21_V_per_m2": 1.08, "asymmetry": 0.26, "Vzz_axis": "at 48° to its shortest bond (to V)", "isotope": "51V", "quadrupole_coupling_size_MHz": 1.36, "highest_NQR_line_MHz": 0.289}, "V3": {"Vzz_1e21_V_per_m2": 0.96, "asymmetry": 0.42, "Vzz_axis": "at 63° to its shortest bond (to Cr)", "isotope": "51V", "quadrupole_coupling_size_MHz": 1.21, "highest_NQR_line_MHz": 0.255}, "V4": {"Vzz_1e21_V_per_m2": 1.22, "asymmetry": 0.06, "Vzz_axis": "at 71° to its shortest bond (to Cr)", "isotope": "51V", "quadrupole_coupling_size_MHz": 1.54, "highest_NQR_line_MHz": 0.33}, "Cr": {"Vzz_1e21_V_per_m2": 0.23, "asymmetry": 0.84, "isotope": "53Cr", "quadrupole_coupling_size_MHz": 0.829, "highest_NQR_line_MHz": 0.461}, "Mn": {"Vzz_1e21_V_per_m2": 2.1, "asymmetry": 0.48, "isotope": "55Mn", "quadrupole_coupling_size_MHz": 16.8, "highest_NQR_line_MHz": 4.84}}}, "ground_state": {"method": "r²SCAN", "program": "dft", "energy_above_hull_meV_per_atom": 48, "magnetic_order": "antiferromagnetic"}, "notes_on_the_results": {"notes": ["By Löwdin's projections, V2's d orbitals hold 4.04 electrons, and dxy + dx²−y² − (dxz + dyz)/2 − dz² is −0.02, with z along the axis of Vzz; V3's d orbitals hold 4.00 electrons, and dxy + dx²−y² − (dxz + dyz)/2 − dz² is −0.03, with z along the axis of Vzz; V4's d orbitals hold 4.03 electrons, and dxy + dx²−y² − (dxz + dyz)/2 − dz² is −0.03, with z along the axis of Vzz. These counts move charge from anions to cations, so they compare only between sites with like neighbours, and to about 0.03 electron. A positive imbalance makes Vzz more positive, but uneven p orbitals, which aren't counted, often outweigh it.", "At Cr and Mn, a coarser mesh of k-points may change the gradient by up to a quarter, or by 0.04 × 10²¹ V/m² where it is small.", "Where the asymmetry is near 1, Vzz's sign and axis say little."]}, "run_times": {"this_property": ["r²SCAN single point with electric field gradients, 2 runs (11 atoms, spin-polarised): 2.0 min (756 k-points) and 3.7 min (1,536 k-points) on 16 vCPUs (AMD EPYC).", "r²SCAN single point (11 atoms, 756 k-points, spin-polarised): 1.9 min on 16 vCPUs (AMD EPYC).", "Together these used 2.0 vCPU-hours."]}}